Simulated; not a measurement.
{"material": "Mg2Cu3Si", "structure_type": "space group P6_3/mmc", "space_group": "P6_3/mmc (194)", "method": "Plane-wave PAW DFT, on a perfect, fully ordered crystal. r²SCAN, PBEsol and RPBE each relaxed it at 0 K within its space group, and searched its primitive cell for a lower electronic or magnetic state. Each keeps its own lattice. The main method is r²SCAN, whose lattice and moments any further method takes, with no such search. Spin–orbit coupling is left out unless it's named. The linearised Boltzmann equation was solved with harmonic phonons and their couplings from density-functional perturbation theory. It leaves out thermal expansion, anharmonicity, defects, and scattering by other electrons or by spins. A mean resistivity is that of the mean conductivity. A mean free path is the Fermi surface's ρλ over the resistivity, unless it's weighted by the current.", "lab_check": "This method missed its lab check. At room temperature the main method differed from the measured phonon-limited resistivities of 10 compounds by a factor of 1.6 on average (7 too low). Studies of one compound can differ by 70%. It differed from 16 less certain values, most of which include defects' resistance, by a factor of 1.9 on average (15 too low).", "conventional_cell_by_method": {"r²SCAN": {"a_A": 4.9745, "c_A": 7.8202}, "PBEsol": {"a_A": 4.9644, "c_A": 7.796}, "RPBE": {"a_A": 5.0837, "c_A": 7.972}}, "primitive_cell_in_r²SCAN": {"vectors_A": [[4.9745, 0.0, 0.0], [-2.4872, 4.308, 0.0], [0.0, 0.0, 7.8202]], "fractional_sites": [["Mg", 0.3333, 0.6667, 0.0609], ["Mg", 0.6667, 0.3333, 0.5609], ["Mg", 0.6667, 0.3333, 0.9391], ["Mg", 0.3333, 0.6667, 0.4391], ["Cu", 0.8317, 0.6634, 0.25], ["Cu", 0.3366, 0.1683, 0.25], ["Cu", 0.8317, 0.1683, 0.25], ["Cu", 0.1683, 0.3366, 0.75], ["Cu", 0.6634, 0.8317, 0.75], ["Cu", 0.1683, 0.8317, 0.75], ["Si", 0.0, 0.0, 0.0], ["Si", 0.0, 0.0, 0.5]]}, "by_method": {"r²SCAN": {"resistivity_uohm_cm": {"295 K": {"along a": 10.0, "along c": 4.35, "mean": 6.99}, "373 K": {"along a": 13.2, "along c": 5.74, "mean": 9.2}, "673 K": {"along a": 25.0, "along c": 11.0, "mean": 17.6}}, "at_295_K": {"mean_free_path_nm": {"along a": 20.5, "along c": 21.3}, "current_weighted_mean_free_path_nm": {"along a": 22.3, "along c": 21.8}}, "on_the_0_K_Fermi_surface": {"electron_phonon_coupling": 0.198, "transport_coupling": {"along a": 0.197, "along c": 0.185}, "log_mean_phonon_meV": 23.6, "squared_plasma_energy_eV2": {"along a": 21.2, "along c": 46.0}}}, "PBEsol": {"resistivity_uohm_cm": {"295 K": {"along a": 9.81, "along c": 4.24, "mean": 6.83}, "373 K": {"along a": 12.9, "along c": 5.58, "mean": 8.97}, "673 K": {"along a": 24.5, "along c": 10.7, "mean": 17.2}}, "at_295_K": {"mean_free_path_nm": {"along a": 20.6, "along c": 21.7}, "current_weighted_mean_free_path_nm": {"along a": 22.5, "along c": 22.2}}, "on_the_0_K_Fermi_surface": {"electron_phonon_coupling": 0.19, "transport_coupling": {"along a": 0.188, "along c": 0.176}, "log_mean_phonon_meV": 23.3, "squared_plasma_energy_eV2": {"along a": 20.7, "along c": 45.0}}}, "RPBE": {"resistivity_uohm_cm": {"295 K": {"along a": 12.1, "along c": 5.25, "mean": 8.43}, "373 K": {"along a": 15.8, "along c": 6.89, "mean": 11.0}, "673 K": {"along a": 29.8, "along c": 13.2, "mean": 21.0}}, "at_295_K": {"mean_free_path_nm": {"along a": 17.6, "along c": 18.6}, "current_weighted_mean_free_path_nm": {"along a": 19.2, "along c": 19.1}}, "on_the_0_K_Fermi_surface": {"electron_phonon_coupling": 0.215, "transport_coupling": {"along a": 0.212, "along c": 0.197}, "log_mean_phonon_meV": 21.4, "squared_plasma_energy_eV2": {"along a": 19.2, "along c": 41.2}}}}, "mean_resistivity_at_295_K": {"range_across_methods_as_percent_of_their_mean": 22.0, "over_copper's_in_the_same_functional": {"r²SCAN": 4.21, "PBEsol": 4.21, "RPBE": 4.52}}, "convergence_in_r²SCAN_at_295_K": {"meshes": {"electrons": [15, 15, 8], "phonons": [3, 3, 2], "scattering": [16, 16, 8]}, "compared_with": "only a scattering mesh of half the divisions", "largest_change_of_the_resistivity_along_an_axis_percent": 0.4}, "run_times": ["r²SCAN relaxation of the crystal, with a search for lower electronic states, in the DFT code (12 atoms): 87 s on 32 vCPUs (Intel Xeon).", "PBEsol relaxation of the crystal, with a search for lower electronic states, in the DFT code (12 atoms): 83 s on 32 vCPUs (AMD EPYC 9755).", "RPBE relaxation of the crystal, with a search for lower electronic states, in the DFT code (12 atoms): 84 s on 32 vCPUs (AMD EPYC 9755).", "r²SCAN phonons and phonon-limited resistivity, in the DFT code (12 atoms): 121 s on one H100.", "PBEsol phonons and phonon-limited resistivity, in the DFT code (12 atoms): 2,452 s on 32 vCPUs (AMD EPYC 9755).", "RPBE phonons and phonon-limited resistivity, in the DFT code, 2 runs (12 atoms): 1,205 to 1,713 s each on 32 vCPUs (AMD EPYC 9755).", "r²SCAN phonons and phonon-limited resistivity, in the DFT code (12 atoms): 3,063 s on 32 vCPUs (AMD EPYC 9755).", "PBEsol phonons and phonon-limited resistivity, in the DFT code (12 atoms): 72 s on one H100."]}